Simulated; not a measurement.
{"formula": "Ni3GaAl2", "space_group": "P4/mmm", "property": "relaxed structure and formation energy", "method": {"name": "r²SCAN", "program": "dft", "known_error": "On alloys and other crystals with few anions or none in our tests, it missed measured formation enthalpies by 0.05 eV per atom and volumes by 1.5% on average. Its competing phases and elements may have used any of our builds. Put on one zero, their energies agreed within 0.13 meV per atom in nine of ten, but about one magnetic run in fifty ended in another state."}, "notes": ["A learned potential took the relaxation's first steps, and DFT finished it. No distortion of lower symmetry was looked for, except any that an order of spins or orbitals brings, so the crystal may be unstable against one.", "The hull is built from a list of measured and predicted phases of these elements, in the same method. Most of those were relaxed by a learned potential and then loosely by DFT, which in a few left the potential's cell as it was.", "In our tests the cohesive energies of 22 transition metals missed by 0.4 eV per atom on average, and a compound carries its elements' errors in proportion.", "The states at the Fermi level are averaged over about 0.1 eV.", "A label such as Ni1 counts that element's sites, in the structure's order.", "The formation energy is relative to ferromagnetic fcc Ni, α-Ga and fcc Al.", "Our list of phases has no other structure of this formula, so none was compared."], "structure": {"cell": {"a": 2.873, "c": 8.568}, "sites": [["Ni", "1a", 0, 0, 0], ["Ni", "2g", 0, 0, 0.3327], ["Ga", "1d", 0.5, 0.5, 0.5], ["Al", "2h", 0.5, 0.5, 0.166]], "relaxed_in": "r²SCAN", "before_relaxation": {"source": "a calculated one from the Alexandria database", "space_group": "P4/mmm", "cell": {"a": 2.935, "c": 8.483}, "sites": [["Ni", "1a", 0, 0, 0], ["Ni", "2g", 0, 0, 0.3318], ["Ga", "1d", 0.5, 0.5, 0.5], ["Al", "2h", 0.5, 0.5, 0.1655]]}}, "values": {"formation_energy_eV_per_atom": -0.574, "energy_above_hull_meV_per_atom": 10, "cohesive_energy_eV_per_atom": 4.57, "band_gap_eV": 0.0, "states_at_fermi_level_per_eV_per_atom": 0.41, "unenhanced_sommerfeld_coefficient_mJ_per_K2_per_mol_of_atoms": 0.96, "density_g_per_cm3": 7.04, "volume_Å3_per_atom": 11.79, "magnetic_order": "none", "dimensions_of_bonding": 3, "is_polar": false, "nearest_neighbours_Å": {"Ni–Al": 2.48, "Ni–Ga": 2.49}, "neighbours": {"Ni1": "8 Al at 2.48 Å and 6 Ni (2 at 2.85 and 4 at 2.87 Å)", "Ni2": "4 Al at 2.48 Å, 4 Ga at 2.49 Å and 6 Ni (1 at 2.85 and 5 at 2.87 Å)", "Ga": "8 Ni at 2.49 Å, 2 Al at 2.86 Å and 4 Ga at 2.87 Å", "Al": "8 Ni at 2.48 Å, 5 Al (1 at 2.84 and 4 at 2.87 Å) and 1 Ga at 2.86 Å"}, "lowest_mixture_of_other_formulas": [{"formula": "NiAl", "space_group": "Pm-3m", "share_of_atoms": 0.667, "formation_energy_eV_per_atom": -0.676, "structure_is_from": "the Materials Project"}, {"formula": "NiGa", "space_group": "P6/mmm", "share_of_atoms": 0.333, "formation_energy_eV_per_atom": -0.402, "structure_is_by_analogy": true}], "energy_above_that_mixture_meV_per_atom": 10}, "notes_on_the_results": {"notes": ["The NiGa in the mixture lies 41 meV per atom below a measured form, which is in space group Pm-3m (COD 1523760).", "The relaxed crystal is itself among the listed phases, one from Alexandria.", "No lower state came from starting with parallel spins."]}, "run_times": {"relaxation_and_ground_state": ["The learned potential PET-OMat, first guess at the structure, which DFT may not use (6 atoms): 11 s on 4 vCPUs (AMD EPYC).", "r²SCAN single point, 5 runs (6 atoms): from 5 s (128 k-points, spin-polarised) to 10 s (1,152 k-points) on 4 vCPUs (AMD EPYC), summing to 40 s.", "r²SCAN relaxation (6 atoms, 486 k-points, 5 steps): 10 s on 4 vCPUs (AMD EPYC).", "r²SCAN single point with band energies (6 atoms, 588 k-points, bands at 288 k-points): 9 s on 4 vCPUs (AMD EPYC).", "Together these used 4.7 vCPU-minutes."]}}